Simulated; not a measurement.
{"formula": "Ti6ZnSb", "space_group": "Pm-3", "property": "a calculation that gave no result", "of": {"calculation": "magnetocrystalline anisotropy", "settings": {"functional": "r2SCAN", "self-consistent": false}}, "method": {"name": "magnetocrystalline anisotropy, for the crystal as relaxed in r²SCAN", "program": "dft"}, "notes": ["The remaining notes are on the crystal's structure and ground state.", "r²SCAN can give a metal moments that are too large, or that the real one lacks, and can choose the wrong order."], "caution": "The crystal's structure or ground state is in some doubt; see the notes after the results.", "structure": {"cell": {"a": 5.142}, "sites": [["Ti", "6f", 0.2437, 0, 0.5], ["Zn", "1a", 0, 0, 0], ["Sb", "1b", 0.5, 0.5, 0.5]], "relaxed_in": "r²SCAN", "starting_structure": "a calculated one from the Open Quantum Materials Database"}, "ground_state": {"method": "r²SCAN", "program": "dft", "energy_above_hull_meV_per_atom": 28, "magnetic_order": "antiferromagnetic", "kind_of_order_is_decided_in_this_method": false}, "notes_on_the_results": {"notes": ["The anisotropy is not settled, since the spins' response to spin–orbit coupling could not be solved.", "The remaining notes are on the crystal's structure and ground state.", "The magnetic order is undecided, since the lowest states are too close to rank with confidence.", "In its magnetic order, a distortion strains the crystal by up to 0.4%, which is averaged out in the structure that is given."]}, "run_times": {"this_calculation": ["r²SCAN single point with force-theorem magnetic anisotropy, stopped by an error (16 atoms, 175 k-points, spin-polarised): 62 s on 16 vCPUs (AMD EPYC)."]}}